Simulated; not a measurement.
{"formula": "Ho2(C2O4)(HPO3)2·4H2O", "space_group": "P-1", "property": "orbital make-up of the electronic states", "method": {"name": "r²SCAN, with Löwdin's projections of the states", "program": "our DFT code", "known_error": "In our tests on 61 crystals, our DFT code and VASP agreed within 0.05 eV on a centre and 1 point on a share nine times in ten, but another choice of orbitals often changes a share by 10 to 60% of itself, and typically moves a centre by 0.1 eV, or by 0.3 for an early metal's d and 0.7 for a metal's p."}, "notes": ["Our DFT code projects the states on free atoms' orbitals, made orthogonal by Löwdin's method, and our own script averages over energy, so counts and shares are approximate.", "A shell's centre is the mean energy of the middle 80% of its filled states, over all its element's atoms, and its marks are the means around their 10% and 90% points. Its count includes its share of the bonds, so a formally empty shell has one too.", "Energies are from the valence-band top, and states are counted down to −12 eV. A shell may have gaps between its marks, so its centre is a mean and needn't be a level. Weight in a distant band can pull a mark far out, and the centre too.", "The shares of the highest filled and the lowest empty state are means over any states that are degenerate with them. Those within 0.3 eV can differ, since a flatter band nearby can outweigh that state.", "The rest of the states lies in shells that aren't named, such as most elements' outer s, or in no orbital, as between the atoms. Most metals' empty p shells aren't projected on, so their neighbours' counts and shares take in part of that weight.", "The d shell of Ho is wide enough to take in part of the neighbours' states, so its weight in the filled states can be too high.", "The remaining notes are on the crystal's structure and ground state.", "Ho is calculated as trivalent, with its 4f electrons held in the core, so their moment and levels are left out. Its PAW file is pslibrary's, regenerated with an added f projector that was set by agreement with VASP.", "The gap in r²SCAN is usually too narrow, but the 4f levels that are left out, above all Pr's and Tb's, can really lie inside a wide gap, and make the real one narrower still."], "caution": "Some of these results are doubtful; see the notes after them.", "values": {"filled_shells": {"Ho 5d": {"electrons_per_atom": 1.1, "centre_eV": -3.41, "lower_mark_eV": -6.7, "upper_mark_eV": -1.1}, "H 1s": {"electrons_per_atom": 0.5, "centre_eV": -5.43, "lower_mark_eV": -7.8, "upper_mark_eV": -1.0}, "C 2p": {"electrons_per_atom": 1.9, "centre_eV": -6.13, "lower_mark_eV": -10.5, "upper_mark_eV": -2.4}, "P 3p": {"electrons_per_atom": 1.4, "centre_eV": -4.99, "lower_mark_eV": -7.0, "upper_mark_eV": -3.0}, "O 2p": {"electrons_per_atom": 4.9, "centre_eV": -2.81, "lower_mark_eV": -6.7, "upper_mark_eV": -0.6}}, "shares_within_0.3_eV_of_the_valence_band_top_percent": {"O 2p": 85, "C 2p": 6, "H 1s": 2, "Ho 5d": 1, "the rest": 6}, "shares_within_0.3_eV_of_the_conduction_band_bottom_percent": {"C 2p": 47, "O 2p": 45, "Ho 5d": 4, "H 1s": 1, "the rest": 4}, "shares_of_the_highest_filled_state_percent": {"O 2p": 81, "C 2p": 8, "H 1s": 3, "Ho 5d": 1, "the rest": 7}, "shares_of_the_lowest_empty_state_percent": {"C 2p": 46, "O 2p": 44, "Ho 5d": 4, "H 1s": 1, "the rest": 5}}, "structure": {"cell": {"a": 6.418, "b": 6.822, "c": 7.514, "alpha": 110.7, "beta": 94.67, "gamma": 90.93}, "sites": [["Ho", "2i", 0.1234, 0.2214, 0.4339], ["H", "2i", 0.1663, 0.5163, 0.8183], ["H", "2i", 0.276, 0.3213, 0.8533], ["H", "2i", 0.3906, 0.7097, 0.2963], ["H", "2i", 0.5473, 0.1527, 0.932], ["H", "2i", 0.5426, 0.7629, 0.8721], ["C", "2i", 0.065, 0.9078, 0.0011], ["P", "2i", 0.3323, 0.747, 0.4797], ["O", "2i", 0.06, 0.7558, 0.8456], ["O", "2i", 0.1653, 0.9236, 0.1553], ["O", "2i", 0.1797, 0.5679, 0.4702], ["O", "2i", 0.1991, 0.9425, 0.5372], ["O", "2i", 0.2005, 0.3693, 0.7584], ["O", "2i", 0.4241, 0.2126, 0.993], ["O", "2i", 0.4685, 0.2296, 0.3898]], "relaxed_in": "r²SCAN", "starting_structure": "a measured one from the Crystallography Open Database"}, "ground_state": {"method": "r²SCAN", "program": "our DFT code", "energy_above_hull_meV_per_atom": 113, "magnetic_order_without_4f_moments": "none"}, "notes_on_the_results": {"notes": ["What a shell has below the lowest energy that is counted, as in the 2s bands of N, O and F, is left out, so its count can be short. That limit may run through a band here, so the marks and centres of C 2p may depend on it."]}, "run_times": {"this_property": ["Our DFT code, r²SCAN single point with density of states (30 atoms, 4×4×4 k-mesh, 648-point k-mesh for the density of states): 64 s on 16 vCPUs (AMD EPYC)."]}}